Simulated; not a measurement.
{"formula": "Na2Pa2O5Cl2", "space_group": "I4/mmm", "property": "refractive index and optical absorption", "method": {"name": "r²SCAN with spin–orbit coupling, by independent particles, with the shift that would give HSE06's gap without the coupling, and without excitons, local fields or phonons", "program": "dft", "known_error": "In our tests it missed 15 measured gaps of compounds of Tl, Pb or Bi by 0.4 eV on average, mostly too low, and eight refractive indices were 4% too high."}, "notes": ["Each transition is smeared by 0.1 eV, which limits how well an onset is placed.", "r²SCAN misplaces the f levels of Pa, so the transitions from or to them are unreliable.", "The remaining notes are on the crystal's structure and ground state.", "Few compounds of Pa have been made, so a missing competing phase is likelier than usual.", "Where empty 5f levels set the gap, that in r²SCAN can be far narrower than a hybrid functional's, and we haven't tested it against measurement.", "With spin–orbit coupling a gap in r²SCAN is usually too narrow, so it needn't be nearer the real one than the gap without."], "values": {"refractive_index_at_long_wavelengths": 1.8, "electronic_permittivity": 3.26, "refractive_index_at_589_nm": 1.84, "refractive_index_at_589_nm_by_polarisation": {"across c": 1.84, "along c": 1.82}, "birefringence_at_long_wavelengths": 0.02, "birefringence_at_589_nm": 0.021, "abbe_number": 34, "onset_of_direct_absorption_at_1_per_μm_eV": 4.78, "onset_above_band_gap_eV": 0.74, "onset_of_direct_absorption_at_10_per_μm_eV": 5.55, "direct_absorption_at_589_nm_per_μm": 0, "efficiency_of_an_ideal_solar_cell_0.5_μm_thick_by_direct_absorption_percent": 0.0}, "structure": {"cell": {"a": 4.217, "c": 24.296}, "sites": [["Na", "4e", 0, 0, 0.3228], ["Pa", "4e", 0, 0, 0.0872], ["O", "2a", 0, 0, 0], ["O", "8g", 0, 0.5, 0.1019], ["Cl", "4e", 0, 0, 0.2037]], "relaxed_in": "r²SCAN", "starting_structure": "a calculated one from the Alexandria database"}, "ground_state": {"method": "r²SCAN", "program": "dft", "energy_above_hull_meV_per_atom": 115, "magnetic_order": "none"}, "notes_on_the_results": {"notes": ["Every transition is moved up by 1.54 eV, which without the coupling would make the least direct gap 4.87 eV, as in HSE06. The coupling narrows r²SCAN's least direct gap by 0.57 eV, to 2.76 eV, which the shift makes 4.30 eV. It narrows r²SCAN's band gap by 0.62 eV, and the same change turns the 4.66 eV in HSE06 into 4.04 eV.", "Direct absorption that is under 1 per μm, but can still matter in a thick piece, begins at the least direct gap of 4.30 eV.", "Some polarisation reaches 1 per μm at 4.56 eV, and at 5.00 eV all of them do, a spread of 0.45 eV. By axis, it is first reached at 5.00 eV across c and 4.56 eV along c.", "Up to 11 eV, the mean ε₂, smoothed by 0.1 eV, has peaks of 3.2 at 7.2 eV and 3.8 at 10.5 eV.", "Without the coupling, by the same functional and shift, absorption would reach 1 per μm at 5.07 eV, which is 0.41 eV above its band gap of 4.66 eV; the spread between polarisations would be 0.22 eV; the index at 589 nm would be 1.84; the Abbe number would be 33.9; a film's efficiency would be 0.0%."]}, "run_times": {"this_property": ["r²SCAN single point (11 atoms, 49 k-points): 5 s on 4 vCPUs (Intel Xeon).", "HSE06 single point with band energies (11 atoms, 25 k-points, bands at 4 k-points): 39 s on 16 vCPUs (Intel Xeon).", "r²SCAN+SOC single point with band energies (11 atoms, 49 k-points, with a search for the band edges over many further k-points): 11 s on 16 vCPUs (Intel Xeon).", "r²SCAN+SOC single point with independent-particle optics (11 atoms, 72 k-points, 9,000-point k-mesh for the optics, 134 empty bands): 33 min on 32 vCPUs (Intel Xeon).", "r²SCAN single point with independent-particle optics (11 atoms, 72 k-points, 9,000-point k-mesh for the optics, 111 bands): 46 s on 16 vCPUs (AMD EPYC).", "r²SCAN single point with independent-particle optics (11 atoms, 100 k-points, 50-point k-mesh for the optics, 111 bands, k·p interpolation between the k-points): 45 s on 4 vCPUs (Intel Xeon).", "Together these used 18 vCPU-hours."]}}